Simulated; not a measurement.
{"material": "amorphous SiO₂/largely crystalline HfO₂ with an oxide layer of 50% Mo and 50% Zr", "family": "dipole layers between amorphous silica and largely crystalline hafnia", "design": {"dopant": "Zr", "codopant": "Mo", "share": 50}, "added_cations_1e14_per_cm2": {"Mo": 3.63, "Zr": 3.63}, "method": "Learned potentials made this structure. NEP89 quenched the two films, and PET-MAD relaxed them, and then, with every mass set to 25 u, melted the middle of the stack at 5000 K, held it at 3200 K for 4.5 ps, cooled it to 1400 K in 9 ps and then to 100 K, and relaxed it. r²SCAN at 500 eV (PAW, Γ point, dipole correction) then relaxed it for up to 12 steps, towards 0.12 eV/Å. Atoms tagged 0 stayed where the potentials put them, and those tagged 2 moved as one body. The undoped stacks' and crystalline oxides' values were calculated beforehand in the DFT code, with the same PAW files. A threshold shift is the vacuum step of a blank, which is the same stack with a layer of HfO₂, less this stack's.", "check_against_measurements": "This method missed its check: for six elements, differences between mean shifts were 0.32 V off, where 0.25 was allowed and predicting no change gives 0.44. That supports a large change's direction, and not its size. The other quantities are unchecked. No measured shift was compared for Mo. No measured shift was compared for Zr.", "limits": "There is no silicon channel, gate metal or fixed charge, and the layer was put at the interface by hand. The potentials have no explicit long-range electrostatics. PET-MAD's energies favour large dipoles more than r²SCAN's do, so it probably exaggerates differences between layers. The slab's free faces can set its gap. The melt's height is fixed by an assumed volume for each oxide, which the added thickness mostly repeats.", "note": "This is one small glass. Its step scatters from glass to glass by 0.6 to 1.2 V, depending on the layer, so only the mean of many is a prediction. A state's shares are as the DFT code divides it among the atoms, and another division would give other shares.", "zero_of_the_shifts": "The blank only adds HfO₂ to HfO₂, which should shift nothing, yet its vacuum step lies 0.26 ± 0.05 V from that of the stack with no layer, for an unknown cause. So the zero of these shifts is unsure by about that much, and those from the blank were mostly more negative than the measured ones. This layer's mean shift is negative from the blank and positive from the stack with no layer, so the calculation doesn't show which way it moves a threshold.", "threshold_shift_of_all_cells_V": {"mean": -0.153, "standard_error": 0.071, "cells": 123, "mean_from_the_stack_with_no_layer": 0.115}, "r2SCAN": {"vacuum_step_hafnia_less_silica_eV": -2.331, "slab_gap_eV": 1.364, "highest_filled_state_shares": {"O": 0.94, "Si": 0.0, "Hf": 0.03, "Zr": 0.02, "Mo": 0.01}, "lowest_empty_state_shares": {"O": 0.38, "Si": 0.0, "Hf": 0.04, "Zr": 0.0, "Mo": 0.58}, "threshold_shift_V": 1.563, "largest_force_left_eV_per_angstrom": 0.06, "dopants": {"Mo": {"effective_coordination_number": 4.19, "oxygen_bond_angstrom": 1.796, "share_of_its_oxygens_on_Si": 0.06, "share_of_its_oxygens_on_Hf": 0.53}, "Zr": {"effective_coordination_number": 4.17, "oxygen_bond_angstrom": 1.996, "share_of_its_oxygens_on_Si": 0.31, "share_of_its_oxygens_on_Hf": 0.44}}, "Si_O_Si_bridges": 45, "oxygens_on_one_Si": 6, "O_O_bonds": 0}, "structure_from_the_learned_potentials": {"cell_angstrom": [10.5, 10.5, 30.0], "elements": "O Si Si O O Si Si O O Si O O O O O O Si Si O O O O O Si O O O O O Si O O Si Si Si O O O O O Si O Si O O Si O Si O O O O O O Si Si Si O Si O Si O O O O O Si Si Si O O O O O Hf O O O O O Hf O Hf O Hf O O O O Hf O O O O O Hf O Hf Hf O Hf O O Hf Hf O O O O Hf O O Hf O O Hf Hf O Hf Hf O Hf Hf O O O Hf O O O O Hf O Hf O O Hf Hf O O O O O O O O O O O O O O O Zr O Zr O O Zr O O O O Mo Mo Zr Mo O O O O Mo", "tags": "1000100101101101111100110000111110100111001011001001100111001011001001112222122121212212112222211222212112121122122112121111112121122112221111111111111111111111111111111111", "positions_angstrom": [[1.053, 4.029, 10.639], [0.858, 0.258, 6.525], [0.683, 7.931, 6.177], [0.767, 7.976, 7.808], [7.058, 1.621, 12.738], [5.648, 7.048, 6.432], [1.409, 3.101, 6.59], [3.04, 7.09, 14.853], [6.904, 7.275, 5.38], [3.214, 2.059, 12.018], [8.234, 7.696, 10.478], [8.52, 2.298, 8.053], [4.775, 2.313, 11.737], [5.538, 10.372, 11.583], [2.857, 6.079, 7.897], [2.865, 0.956, 13.171], [1.794, 7.046, 13.815], [6.062, 1.378, 11.503], [8.092, 9.778, 11.53], [1.95, 9.016, 10.101], [10.346, 3.455, 6.332], [1.143, 9.414, 5.643], [2.674, 3.46, 12.633], [9.262, 8.874, 10.839], [4.306, 6.373, 5.776], [8.108, 4.556, 6.831], [7.948, 8.412, 7.464], [8.141, 2.042, 5.58], [10.489, 8.128, 11.583], [7.782, 2.709, 9.485], [9.331, 5.492, 11.559], [1.964, 6.54, 10.37], [5.418, 6.455, 11.393], [8.178, 8.204, 5.844], [6.562, 9.234, 11.076], [1.36, 10.481, 8.048], [1.685, 6.778, 5.65], [2.518, 1.886, 10.538], [6.401, 9.295, 9.458], [2.244, 8.112, 12.646], [8.206, 0.493, 6.133], [6.148, 6.028, 7.58], [9.095, 3.974, 12.119], [6.993, 0.261, 7.228], [1.584, 5.708, 12.877], [1.574, 7.888, 11.206], [1.627, 2.932, 8.177], [8.802, 3.104, 6.656], [9.935, 9.547, 9.537], [5.395, 8.51, 7.161], [6.852, 3.969, 9.082], [8.719, 3.096, 10.779], [4.539, 6.578, 10.017], [9.749, 0.4, 6.648], [2.838, 5.842, 6.303], [2.114, 3.231, 9.693], [8.246, 6.114, 10.565], [6.785, 5.635, 11.053], [6.639, 9.308, 7.897], [1.596, 1.596, 5.957], [1.315, 4.255, 12.253], [2.412, 4.269, 6.018], [5.936, 7.937, 11.784], [6.775, 1.586, 10.057], [9.667, 7.594, 5.654], [8.064, 9.692, 5.138], [3.179, 5.898, 9.479], [0.899, 9.18, 8.899], [7.376, 5.182, 8.149], [8.571, 5.802, 9.011], [10.484, 3.545, 12.847], [3.352, 4.286, 9.645], [4.59, 6.47, 23.05], [4.26, 8.22, 24.861], [3.112, 9.97, 24.435], [7.069, 4.72, 24.815], [6.281, 6.15, 18.849], [9.514, 8.223, 24.858], [7.112, 9.973, 22.855], [5.184, 0.259, 15.051], [0.448, 1.22, 23.329], [8.931, 6.441, 18.965], [5.705, 4.719, 23.336], [0.676, 8.201, 21.193], [3.115, 2.97, 24.433], [1.817, 4.725, 24.811], [5.947, 9.982, 19.33], [7.118, 6.464, 22.853], [10.443, 1.399, 17.419], [7.391, 6.446, 20.547], [4.588, 2.97, 23.042], [4.586, 9.973, 23.05], [9.839, 6.474, 23.045], [1.816, 1.22, 24.801], [9.513, 4.725, 24.861], [1.809, 9.891, 20.691], [6.828, 9.108, 16.488], [8.368, 6.47, 24.438], [5.703, 1.222, 23.34], [9.511, 1.216, 24.857], [8.366, 2.971, 24.443], [0.005, 10.114, 19.523], [1.862, 2.974, 22.849], [1.956, 3.113, 20.758], [4.404, 8.56, 19.586], [7.118, 2.971, 22.857], [1.256, 3.455, 18.943], [9.838, 2.974, 23.053], [1.119, 1.278, 21.16], [10.232, 7.991, 19.293], [9.832, 9.97, 23.04], [7.072, 8.22, 24.807], [10.09, 4.717, 19.302], [1.862, 9.967, 22.848], [1.867, 6.47, 22.848], [7.544, 2.985, 20.77], [4.698, 4.721, 19.482], [4.257, 1.225, 24.861], [1.985, 4.181, 16.989], [3.115, 6.469, 24.436], [5.079, 1.116, 17.642], [7.342, 9.916, 20.782], [2.303, 6.56, 20.835], [3.646, 0.124, 19.979], [0.619, 4.584, 21.223], [3.776, 4.298, 17.816], [0.453, 4.724, 23.334], [3.238, 4.714, 20.972], [1.819, 8.222, 24.805], [2.299, 2.045, 16.058], [3.901, 6.588, 19.573], [8.366, 9.97, 24.437], [7.069, 1.224, 24.816], [2.515, 8.047, 16.903], [5.973, 8.13, 21.11], [4.259, 4.716, 24.856], [0.452, 8.224, 23.33], [5.701, 8.221, 23.337], [6.19, 2.9, 19.25], [5.93, 1.245, 21.17], [6.045, 4.743, 21.166], [8.148, 6.676, 16.22], [2.292, 9.717, 15.711], [10.339, 4.7, 17.199], [0.358, 0.861, 14.513], [0.134, 8.183, 17.337], [1.862, 6.22, 17.01], [8.482, 8.331, 20.465], [8.058, 4.077, 13.348], [8.46, 1.092, 20.834], [4.612, 5.772, 12.579], [7.44, 1.479, 15.878], [3.778, 2.57, 19.849], [10.1, 6.535, 16.321], [8.532, 4.753, 20.783], [4.126, 5.158, 14.427], [9.068, 2.863, 19.242], [3.211, 8.373, 21.241], [6.957, 2.76, 14.274], [5.406, 5.999, 15.717], [4.474, 8.198, 17.505], [0.904, 6.341, 19.436], [2.451, 4.422, 15.124], [6.224, 0.262, 16.373], [9.531, 1.063, 18.792], [6.357, 7.048, 16.933], [5.025, 1.33, 19.477], [5.234, 3.46, 14.547], [0.41, 7.201, 14.626], [2.27, 8.757, 18.884], [8.092, 0.275, 18.246], [1.994, 0.794, 14.873]]}, "structure_after_r2SCAN": {"cell_angstrom": [10.5, 10.5, 30.0], "elements": "O Si Si O O Si Si O O Si O O O O O O Si Si O O O O O Si O O O O O Si O O Si Si Si O O O O O Si O Si O O Si O Si O O O O O O Si Si Si O Si O Si O O O O O Si Si Si O O O O O Hf O O O O O Hf O Hf O Hf O O O O Hf O O O O O Hf O Hf Hf O Hf O O Hf Hf O O O O Hf O O Hf O O Hf Hf O Hf Hf O Hf Hf O O O Hf O O O O Hf O Hf O O Hf Hf O O O O O O O O O O O O O O O Zr O Zr O O Zr O O O O Mo Mo Zr Mo O O O O Mo", "tags": "1000100101101101111100110000111110100111001011001001100111001011001001112222122121212212112222211222212112121122122112121111112121122112221111111111111111111111111111111111", "positions_angstrom": [[1.083, 3.96, 10.634], [0.858, 0.258, 6.525], [0.683, 7.931, 6.177], [0.767, 7.976, 7.808], [7.109, 1.549, 12.738], [5.648, 7.048, 6.432], [1.409, 3.101, 6.59], [3.181, 6.874, 14.797], [6.904, 7.275, 5.38], [3.262, 1.959, 11.968], [8.292, 7.654, 10.498], [8.52, 2.298, 8.053], [4.815, 2.256, 11.714], [5.572, 10.326, 11.59], [2.857, 6.079, 7.897], [2.919, 0.826, 13.097], [1.922, 6.924, 13.776], [6.106, 1.329, 11.496], [8.111, 9.726, 11.56], [1.968, 8.998, 10.093], [10.346, 3.455, 6.332], [1.143, 9.414, 5.643], [2.714, 3.346, 12.611], [9.296, 8.846, 10.865], [4.306, 6.373, 5.776], [8.108, 4.556, 6.831], [7.948, 8.412, 7.464], [8.141, 2.042, 5.58], [10.536, 8.12, 11.614], [7.785, 2.706, 9.477], [9.36, 5.451, 11.586], [1.984, 6.51, 10.371], [5.45, 6.406, 11.363], [8.178, 8.204, 5.844], [6.59, 9.182, 11.08], [1.36, 10.481, 8.048], [1.685, 6.778, 5.65], [2.564, 1.832, 10.491], [6.434, 9.258, 9.466], [2.314, 8.03, 12.635], [8.206, 0.493, 6.133], [6.148, 6.028, 7.58], [9.12, 3.926, 12.122], [6.993, 0.261, 7.228], [1.674, 5.593, 12.861], [1.608, 7.867, 11.194], [1.627, 2.932, 8.177], [8.802, 3.104, 6.656], [9.949, 9.537, 9.567], [5.395, 8.51, 7.161], [6.852, 3.969, 9.082], [8.732, 3.078, 10.775], [4.564, 6.556, 9.998], [9.749, 0.4, 6.648], [2.838, 5.842, 6.303], [2.154, 3.194, 9.672], [8.29, 6.074, 10.569], [6.825, 5.601, 11.043], [6.639, 9.308, 7.897], [1.596, 1.596, 5.957], [1.358, 4.152, 12.236], [2.412, 4.269, 6.018], [5.961, 7.882, 11.787], [6.808, 1.562, 10.055], [9.667, 7.594, 5.654], [8.064, 9.692, 5.138], [3.197, 5.877, 9.466], [0.899, 9.18, 8.899], [7.376, 5.182, 8.149], [8.595, 5.766, 9.014], [10.516, 3.478, 12.841], [3.375, 4.267, 9.642], [4.736, 6.052, 22.969], [4.406, 7.801, 24.78], [3.258, 9.552, 24.354], [7.215, 4.302, 24.733], [6.392, 5.777, 18.769], [9.659, 7.804, 24.777], [7.258, 9.555, 22.774], [5.196, -0.119, 14.875], [0.594, 0.802, 23.247], [9.032, 6.046, 18.927], [5.85, 4.301, 23.255], [0.815, 7.786, 21.124], [3.26, 2.551, 24.351], [1.963, 4.307, 24.73], [6.055, 9.611, 19.253], [7.264, 6.046, 22.772], [10.484, 0.96, 17.307], [7.518, 6.047, 20.465], [4.734, 2.552, 22.961], [4.732, 9.554, 22.969], [9.985, 6.055, 22.964], [1.961, 0.802, 24.72], [9.658, 4.307, 24.78], [1.95, 9.492, 20.618], [6.902, 8.774, 16.329], [8.514, 6.052, 24.357], [5.849, 0.804, 23.258], [9.656, 0.798, 24.775], [8.512, 2.553, 24.362], [0.156, 9.717, 19.468], [2.008, 2.556, 22.767], [2.087, 2.703, 20.665], [4.524, 8.161, 19.52], [7.264, 2.552, 22.776], [1.354, 3.042, 18.86], [9.984, 2.556, 22.972], [1.25, 0.877, 21.086], [10.335, 7.598, 19.256], [9.978, 9.552, 22.959], [7.217, 7.802, 24.726], [10.201, 4.314, 19.228], [2.008, 9.549, 22.766], [2.013, 6.051, 22.767], [7.668, 2.579, 20.687], [4.809, 4.36, 19.392], [4.403, 0.806, 24.779], [2.091, 3.86, 16.914], [3.26, 6.051, 24.355], [5.092, 0.663, 17.535], [7.478, 9.537, 20.696], [2.41, 6.152, 20.749], [3.778, -0.272, 19.933], [0.752, 4.173, 21.14], [3.892, 3.912, 17.741], [0.599, 4.306, 23.252], [3.362, 4.31, 20.879], [1.965, 7.804, 24.724], [2.298, 1.775, 15.977], [3.985, 6.192, 19.472], [8.512, 9.551, 24.356], [7.214, 0.806, 24.734], [2.636, 7.739, 16.808], [6.104, 7.728, 21.026], [4.405, 4.298, 24.774], [0.598, 7.805, 23.249], [5.846, 7.803, 23.255], [6.332, 2.425, 19.124], [6.057, 0.846, 21.09], [6.173, 4.299, 21.06], [8.271, 6.316, 16.164], [2.422, 9.462, 15.637], [10.465, 4.372, 17.124], [0.428, 0.506, 14.41], [0.204, 7.839, 17.317], [1.988, 5.92, 16.954], [8.602, 7.939, 20.427], [8.098, 3.994, 13.369], [8.605, 0.699, 20.796], [4.649, 5.663, 12.518], [7.424, 1.161, 15.83], [3.904, 2.158, 19.76], [10.228, 6.228, 16.25], [8.655, 4.342, 20.72], [4.193, 4.906, 14.312], [9.154, 2.46, 19.137], [3.339, 7.954, 21.166], [7.064, 2.622, 14.312], [5.516, 5.658, 15.639], [4.59, 7.845, 17.435], [1.01, 5.944, 19.35], [2.543, 4.183, 15.069], [6.218, -0.105, 16.207], [9.665, 0.65, 18.739], [6.47, 6.714, 16.835], [5.16, 0.927, 19.378], [5.286, 3.194, 14.475], [0.574, 7.079, 14.646], [2.404, 8.392, 18.816], [8.237, -0.208, 18.276], [2.062, 0.516, 14.78]]}, "run_times": ["melt and quench of 2 cells with the learned potential PET-MAD, 64 runs (172 atoms): 2,144 to 6,633 s each on 4 vCPUs (AMD EPYC, Intel Xeon).", "r²SCAN relaxation, 127 runs (172 atoms): 118 to 975 s each on 16 vCPUs (AMD EPYC, Intel Xeon).", "HSE06 single point, 4 runs (172 atoms): 532 to 841 s each on 16 vCPUs (AMD EPYC)."]}